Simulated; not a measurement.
{"defect": "interstitial O", "place": "0.4 Å into the amorphous SiO₂ from interface 1, strained Si₀.₅Ge₀.₅(001) under SiO₂", "stack": "SiO₂ on strained Si₀.₅Ge₀.₅(001)", "series": ["interstitial O beside site 208 in a stack of SiO₂ on Si(001) (model 3), and in stacks of the same bonding, by the channel's share of Ge", "interstitial O in a stack of SiO₂ on strained Si₀.₅Ge₀.₅(001), by its depth at interface 1, strained Si₀.₅Ge₀.₅(001) under SiO₂"], "model": "The clean cell has 208 atoms and is 10.9 × 10.9 Å in the plane. It repeats 18 Å of Si₀.₅Ge₀.₅ and 12 Å of amorphous SiO₂, with no vacuum. In the plane the Si₀.₅Ge₀.₅ has r²SCAN's lattice constant of Si (a = 5.444 Å). The alloy is ordered, but its atoms that bond to the film's anions are all Si, and so are those that bear H. Its band edges are those of a 16-atom cell, which in r²SCAN lay within 0.06 eV (about 10% of the gap) of the mean of six random 64-atom ones. The film is one small, fully bonded network of about 2.2 g/cm³, which stands in for the glass. The channel's atoms with one, two and three bonds to O number 2, 5 and 2 at interface 1, and 2, 5 and 0 at interface 2. The cell has the bonds of a model of SiO₂ on Si(001). That is one of 48 networks that were annealed by switching bonds under a model of springs, with six H atoms on chosen sorts of site. The learned potential PET-MAD relaxed the lowest, and r²SCAN chose among eight for a low energy, a clean gap, a small field in the channel and a usual density. The cell was aged until 47 anneals and pushes with PET-MAD proposed nothing that r²SCAN put 0.01 eV lower. r²SCAN then relaxed its atoms and its period. A real interface has many local structures, and this is only one. The disorder of so small a cell leaves a built-in field of about 0.5 V/nm in the film, in HSE06, which shifts its levels with depth.", "method": "Plane-wave PAW DFT in our DFT code, with waves that fade out about a cutoff of 510 eV and end at 561, the one k-point (¼, ¼, ¼) and 0.01 eV of Gaussian smearing. The meta-GGA r²SCAN and the screened hybrid HSE06 each relaxed all the atoms, at a fixed lattice. The learned potential PET-MAD, which knows no charge, relaxed 122 starts near this site and proposed 16 forms. Rough neutral single points, and then the relaxed states' orbitals, suggested which charges could be stable with the Fermi level between about -1.6 and 2.5 eV on HSE06's scale below. No charge past ±4 was tried, nor past ±2 in a cell that differs from the clean one only by an O atom or an added H. r²SCAN relaxed the likeliest forms, and some that were built by rule, with the charge +1, 0, −1 or −2. In each charge that it held, it also relaxed any new form among the lowest two that another learned potential found from those forms and 32 or more distortions. That search had two rounds, whose starts and forms are counted together, repeats included. The second had more and other distortions, and handed up to twice as many forms to r²SCAN. A state had counted only by a dangling bond that the defect had made further out, so its charge and those beside it then had two more rounds of the search from distortions. In the end each charge's Gaussian was moved across the layers from the defect's centre, by its fitted dipole over that charge and by 4 Å at most. The dipole was fitted again there, and that correction is the one used unless it gave a lower energy. The forms were then ranked again. HSE06 relaxed the lowest of them and further starts, with the charge +1, 0, −1 or −2. Each charge's lowest state was then solved again, in every functional, with a free spin and a search for lower electronic states. A charge counts only if it stays at the defect. Its periodic images are removed by this study's own solution of Komsa and Pasquarello's model, with a Gaussian charge and a fitted dipole between layers of calculated permittivity, lined up at the far atoms. As a check, HSE06 relaxed each state again in a cell of twice the area, without that search. A layer's band edges are calculated apart, in the same functional on a k-mesh, and lined up by the potential at its inner atoms. They are the bulk material's, and lack a thin layer's confinement, though a monolayer's are those of the lone sheet. A crystal's have r²SCAN's shift from spin–orbit coupling, which nothing else has, and a glass's lie in the tails of its bands. No energy has vibrations or temperature.", "known_errors": "Against 10 measured levels of dangling bonds at Si and SiC under SiO₂, HSE06 was 0.58 eV off on average (28% of the gap). That failed our check, as it did no better between like cases than predicting no change. On Si its +1/0 levels were on average 0.31 eV too low (28%), and its 0/−1 levels 0.13 eV too high (12%). On SiC those of a C adatom over a second-layer C, which may not be the measured centre, were 2.01 eV too high (62%). Against 46 measured levels of main-group defects in bulk crystals, placed in the middle of such stacks' channels, HSE06 gave a value for 43, and was 0.13 eV off on average (7% of the gap). That missed our marks, but beat predicting no change between like cases. Against 24 measured levels of transition metals placed likewise, HSE06 was 0.18 eV off on average (13% of the gap). That passed our check. Against 9 measured levels in insulators, which are less surely assigned, HSE06 gave a value for 7, and was 0.54 eV off on average (8% of the insulator's calculated gap), mostly too low. That missed our marks, but beat predicting no change between like cases. Against 36 measured valence offsets at insulators, HSE06 was 0.73 eV off on average (36% of their size), mostly too low. That missed our marks, but beat predicting no change between like cases. HSE06's isotropic hyperfine couplings were a median of 22% from 9 measured ones. That missed our marks, but beat predicting no change between like cases. This stack's HSE06 barrier for electrons from Si₀.₅Ge₀.₅ into amorphous SiO₂, as a mean over its interfaces, is 0.70 eV (23%) under one laboratory's measurement. A 4×4 k-mesh moved r²SCAN's formation energies of seven defects by up to 0.03 eV (about 1%) in a stack on Si that is 12 Å wide, and a Si vacancy's by 0.18 eV (about 5%) in one of 11 Å. The search for forms had one round unless the method says two, and it can miss a lower one, above all in a glass. After one round, a harder search put some charge over 0.1 eV lower in r²SCAN in 18 of 70 random defects, by 0.55 eV on average (19% of those formation energies) and up to 1.3. After two, a third round did so in 8 of 50 others, by 0.47 eV on average (23% of those formation energies) and up to 1.0. A state with fewer than two unpaired electrons had our DFT code's light search for lower electronic states, and its standard one lowered none of 180 such states. In 139 defects, VASP's r²SCAN levels on the same structures differed by 0.02 eV on average (0.8% of the first layer's HSE06 gap).", "notes": ["In HSE06 these atoms have left their sites in the clean stack, by up to 2.7 Å: in charge 0, O108; in charge −1, O107 and O108; in charge −2, O107. The energies and levels of such a charge include that rearrangement.", "In HSE06's charge −1 and −2 the defect's rebonding has left Si89 short of a bond, about 5 Å away and 2.3 Å into the Si₀.₅Ge₀.₅ from interface 1, strained Si₀.₅Ge₀.₅(001) under SiO₂. In charge −1 an unpaired electron is centred there. In HSE06's charge −1 and −2 the defect's rebonding has left Si92 short of a bond, about 5 Å away and 2.2 Å into the Si₀.₅Ge₀.₅ from interface 1, strained Si₀.₅Ge₀.₅(001) under SiO₂. A carrier on such an atom counts as staying at the defect, but the place given doesn't follow it there.", "In HSE06's charge 0 and −2 the added atom has pushed one of the stack's own over 2 Å away. The place given is the added atom's, and the trap may lie several Å from it.", "The defect may have further levels in its own layer's wider gap, since a charge whose orbital lies in the bands of Si₀.₅Ge₀.₅ can't be kept on it here.", "At a level outside the gap of Si₀.₅Ge₀.₅, one of the two charges would in time give its carrier to those bands. It stays at the defect here, since this thin cell's gap is wider or its own atoms hold it."], "conventions": "Edges, levels and orbitals count from each functional's own valence edge of Si₀.₅Ge₀.₅, where that layer comes nearest to the defect. A formation energy has the Fermi level there, and exchanges atoms with O₂ molecules. Atoms keep their numbers in the clean stack. The near atoms' places count from the defect's centre, with z across the layers. Each is at its periodic image nearest that, so a bond may cross the cell's edge. An IAO charge is an atom's charge in our DFT code's intrinsic atomic orbitals. A distortion includes any shift of whole layers against each other, which so small a cell can exaggerate.", "band_edges_eV": {"HSE06": {"Si₀.₅Ge₀.₅": {"valence": 0.0, "conduction": 0.74}, "amorphous SiO₂": {"valence": -4.02, "conduction": 3.45}}, "HISS": {"Si₀.₅Ge₀.₅": {"valence": 0.0, "conduction": 0.98}, "amorphous SiO₂": {"valence": -4.56, "conduction": 3.98}}, "TASK": {"Si₀.₅Ge₀.₅": {"valence": 0.0, "conduction": 0.72}, "amorphous SiO₂": {"valence": -3.83, "conduction": 4.67}}, "r²SCAN": {"Si₀.₅Ge₀.₅": {"valence": 0.0, "conduction": 0.42}, "amorphous SiO₂": {"valence": -3.4, "conduction": 2.96}}, "G₀W₀ from HSE06, in the bulk crystal, on HSE06's scale, with no like correction to the defect's levels": {"known_error": "G₀W₀'s edges aren't shown to be better than the hybrids'.", "Si₀.₅Ge₀.₅": {"valence": -0.55, "conduction": 0.43}}}, "lowest held charges as the Fermi level rises through the gap of Si₀.₅Ge₀.₅": {"HSE06": ["0"], "HISS": ["0"], "TASK": ["0"], "r²SCAN": ["0"]}, "charge_transition_levels": [{"charges": "0/−1", "against Si₀.₅Ge₀.₅": {"over the conduction edge": ["HSE06", "HISS", "TASK", "r²SCAN"]}, "in_HSE06": {"both_charges_can_be_the_lowest": false, "mass_weighted_distortion_angstrom_root_u": 22.1, "note": "The two charges differ in their bonds, so the distortion and any relaxation energy include that rebonding, which may have a barrier.", "from the edges of Si₀.₅Ge₀.₅, eV": {"under_conduction": -1.16}, "from the edges of amorphous SiO₂, eV": {"over_valence": 5.92, "under_conduction": 1.55}, "at the fixed atoms of charge −1": {"vertical_level_eV": 0.09, "relaxation_energy_eV": 1.81}, "eV in a cell of twice the area": 1.86}}, {"charges": "0/−2", "against Si₀.₅Ge₀.₅": {"over the conduction edge": ["HSE06", "HISS", "TASK", "r²SCAN"]}, "in_HSE06": {"both_charges_can_be_the_lowest": true, "mass_weighted_distortion_angstrom_root_u": 24.2, "note": "The two charges differ in their bonds, so the distortion and any relaxation energy include that rebonding, which may have a barrier.", "from the edges of Si₀.₅Ge₀.₅, eV": {"under_conduction": -0.74}, "from the edges of amorphous SiO₂, eV": {"over_valence": 5.49, "under_conduction": 1.98}, "eV in a cell of twice the area": 1.39}}, {"charges": "−1/−2", "against Si₀.₅Ge₀.₅": {"over the conduction edge": ["HSE06", "HISS", "TASK", "r²SCAN"]}, "in_HSE06": {"both_charges_can_be_the_lowest": false, "from the edges of Si₀.₅Ge₀.₅, eV": {"under_conduction": -0.31}, "from the edges of amorphous SiO₂, eV": {"over_valence": 5.07, "under_conduction": 2.4}}}], "U = E(q+1) + E(q−1) − 2E(q), in eV, by q": {"−1": {"r²SCAN": -0.8}}, "charge_states": [{"charge": "0", "formation_energy_eV": {"HSE06": -3.99, "HISS": -4.22, "r²SCAN": -4.22}, "in_HSE06": {"net_spin_moment_mu_B": 0, "atoms": [{"atom": "O209", "bonds_angstrom": {"Si97": 1.623, "Si98": 1.635}, "bond_angles_degrees": [136.0], "iao_charge": -0.9}, {"atom": "Si90", "bonds_angstrom": {"Si98": 2.276, "Si81": 2.374, "Ge82": 2.4, "Ge95": 2.597}, "bond_angles_degrees": [87.3, 103.6, 111.2, 112.8, 112.9, 128.6], "iao_charge": -0.09, "iao_charge_in_the_clean_stack": 0.49}, {"atom": "O108", "bonds_angstrom": {"Si97": 1.613, "Si102": 1.638}, "bond_angles_degrees": [139.1], "iao_charge": -0.9, "iao_charge_in_the_clean_stack": -0.89}, {"atom": "Ge95", "bonds_angstrom": {"Si85": 2.386, "Ge84": 2.419, "Si90": 2.597, "Ge103": 2.694}, "bond_angles_degrees": [92.7, 95.7, 102.4, 109.2, 112.6, 140.6], "iao_charge": -0.04, "iao_charge_in_the_clean_stack": -0.16}, {"atom": "Si98", "bonds_angstrom": {"O203": 1.63, "O209": 1.635, "O208": 1.639, "Si90": 2.276}, "bond_angles_degrees": [104.9, 106.8, 108.4, 111.5, 112.2, 112.6], "iao_charge": 1.47, "iao_charge_in_the_clean_stack": 1.08}, {"atom": "Si97", "bonds_angstrom": {"O197": 1.607, "O108": 1.613, "O209": 1.623, "O107": 1.624}, "bond_angles_degrees": [104.0, 106.7, 108.4, 111.9, 112.8, 113.0], "iao_charge_in_the_clean_stack": 1.45}, {"atom": "Si102", "bonds_angstrom": {"H109": 1.471, "O108": 1.638, "Si94": 2.299, "Ge91": 2.333}, "bond_angles_degrees": [101.5, 103.6, 108.5, 111.0, 112.8, 118.7], "iao_charge": 0.73, "iao_charge_in_the_clean_stack": 0.01}], "new_bonds_angstrom": {"Si90–Ge95": 2.6, "Si97–O209": 1.62, "Si98–O209": 1.64, "Si102–O108": 1.64}, "broken_bonds_angstrom": {"Si90–O108": 4.58, "Ge95–Si98": 3.37, "Si97–Si102": 3.05}, "largest_move_of_a_host_atom_angstrom": {"within 5 Å": 2.68, "beyond": 0.4}, "included_correction_for_periodic_images_eV": 0.0, "near_atoms_angstrom": {"O209": [0.0, 0.0, 0.0], "Si97": [-1.38, -0.72, -0.45], "Si98": [1.03, 1.09, -0.65], "O108": [-2.54, 0.41, -0.52], "O107": [-1.22, -1.53, -1.85], "O197": [-1.88, -1.83, 0.59], "O208": [0.43, -0.56], "O203": [2.48, 1.11, 0.1], "O157": [0.92, -0.05, 2.98], "O177": [-1.7, -0.37, 2.7], "Si90": [1.37, 0.73, -2.87], "H106": [0.78, -3.1, -0.72], "Si138": [-2.27, -1.76, 2.14], "Si124": [-0.54, 0.37, 3.53], "O166": [-0.71, 1.98, 3.32], "Si123": [3.86, 0.54, 0.73], "Si99": [-0.55, 3.73, -1.25], "Si102": [-3.41, 1.22, -1.64], "Ge91": [-1.98, 2.66, -2.79], "Si81": [-0.5, 1.43, -4.15], "Ge82": [2.08, -1.28, -3.97], "Ge95": [3.24, 2.53, -2.75], "H109": [-4.33, 2.18, -1.0], "Si94": [-4.81, -0.14, -2.85], "Ge84": [2.0, 4.08, -4.12], "Ge103": [4.45, 4.16, -0.98], "Si85": [4.8, 1.34, -4.12]}}, "change of HSE06's formation energy in a cell of twice the area, eV": 0.1, "higher_forms_without_the_electronic_search": {"HSE06": [{"eV_higher": 0.11, "net_spin_moment_mu_B": 0, "new_bonds_angstrom": {"Si102–O209": 1.64}, "broken_bonds_angstrom": {"Si97–Si102": 2.98}}], "r²SCAN": [{"eV_higher": 0.15, "net_spin_moment_mu_B": 0, "new_bonds_angstrom": {"Si97–O209": 1.62, "Si102–O209": 1.65}, "broken_bonds_angstrom": {"Si97–Si102": 2.98}}, {"net_spin_moment_mu_B": 0, "new_bonds_angstrom": {"Si97–O209": 1.64, "Si98–O108": 1.64, "Si99–O209": 1.69}, "broken_bonds_angstrom": {"Si90–Si98": 3.1, "Si92–Si99": 3.34, "Si97–O108": 3.29}}, {"eV_higher": 2.02, "net_spin_moment_mu_B": 0, "new_bonds_angstrom": {"Ge91–Si92": 2.47, "Si99–O209": 1.63, "Si102–O209": 1.66}, "broken_bonds_angstrom": {"Ge91–Si102": 4.04, "Si92–Si99": 3.6}}, {"eV_higher": 2.32, "net_spin_moment_mu_B": 0, "new_bonds_angstrom": {"Ge91–Si94": 2.46, "Si102–O209": 1.63}, "broken_bonds_angstrom": {"Ge91–Si99": 4.05, "Si94–Si102": 3.68}}, {"eV_higher": 3.26, "net_spin_moment_mu_B": 0, "new_bonds_angstrom": {"Si90–O107": 1.74, "Si97–O209": 1.66, "Si99–O209": 1.65}, "broken_bonds_angstrom": {"Si92–Si99": 3.94, "Si97–O107": 3.02}}]}}, {"charge": "−1", "in_HSE06": {"net_spin_moment_mu_B": 1, "atoms": [{"atom": "O209", "bonds_angstrom": {"Si97": 1.647, "Si99": 1.66}, "bond_angles_degrees": [126.7], "iao_charge": -0.9}, {"atom": "Si89", "bonds_angstrom": {"Si83": 2.311, "Si104": 2.322, "Ge86": 2.362}, "bond_angles_degrees": [104.7, 108.7, 120.6], "iao_charge": -0.06, "iao_charge_in_the_clean_stack": 0.49}, {"atom": "O107", "bonds_angstrom": {"Si90": 1.645, "Si97": 1.646}, "bond_angles_degrees": [136.4], "iao_charge": -0.89}, {"atom": "Si90", "bonds_angstrom": {"O108": 1.629, "O107": 1.645, "Si81": 2.345, "Ge82": 2.376}, "bond_angles_degrees": [98.0, 102.2, 104.1, 109.4, 118.0, 125.9], "iao_charge_in_the_clean_stack": 0.49}, {"atom": "Si98", "bonds_angstrom": {"O203": 1.612, "O208": 1.624, "Ge95": 2.301}, "bond_angles_degrees": [106.2, 107.7, 109.3, 110.0, 111.4, 112.2], "iao_charge_in_the_clean_stack": 1.08}, {"atom": "Si92", "bonds_angstrom": {"Si83": 2.321, "Si100": 2.327, "Ge84": 2.391}, "bond_angles_degrees": [98.4, 101.4, 103.6], "iao_charge": -0.23, "iao_charge_in_the_clean_stack": -0.09}, {"atom": "Si99", "bonds_angstrom": {"O190": 1.62, "O208": 1.628, "O209": 1.66, "Ge91": 2.392}, "bond_angles_degrees": [102.3, 102.5, 107.2, 112.0, 113.5, 119.0], "iao_charge": 1.46, "iao_charge_in_the_clean_stack": 1.11}, {"atom": "Si97", "bonds_angstrom": {"O197": 1.624, "O107": 1.646, "O209": 1.647, "Si102": 2.281}, "bond_angles_degrees": [100.2, 104.0, 109.2, 110.5, 113.4, 119.6], "iao_charge": 1.44, "iao_charge_in_the_clean_stack": 1.45}], "new_bonds_angstrom": {"Si90–O107": 1.65, "Si97–O209": 1.65, "Si99–O209": 1.66}, "broken_bonds_angstrom": {"Si89–O107": 2.84, "Si90–Si98": 3.06, "Si92–Si99": 3.25, "Si97–O108": 3.51}, "largest_move_of_a_host_atom_angstrom": {"within 5 Å": 1.79, "beyond": 0.24}, "hirshfeld_spins": {"Si89": 0.51}, "hyperfine_couplings_MHz": [{"atom": "Si89", "isotope": "Si-29", "isotropic": -272.7, "principal_values": [-412.5, -203.7, -201.8]}, {"atom": "O107", "isotope": "O-17", "isotropic": -55.6, "principal_values": [-67.2, -49.9, -49.7]}, {"atom": "Si96", "isotope": "Si-29", "isotropic": -33.8, "principal_values": [-42.4, -30.4, -28.5]}, {"atom": "Ge75", "isotope": "Ge-73", "isotropic": -28.7, "principal_values": [-32.0, -27.6, -26.6]}], "localised_orbitals": [{"eV": 0.1, "spin": "up", "filling": 1.0, "share_on_the_near_atoms": 0.63, "largest_shares": {"Si89": 0.36}}], "included_correction_for_periodic_images_eV": 0.03, "near_atoms_angstrom": {"O209": [-1.02, 1.3, 0.09], "Si97": [-1.73, 0.0, -0.62], "O107": [-0.71, -0.71, -1.69], "O108": [0.38, -1.69], "O197": [-1.19, 0.43], "Si90": [0.48, -0.21, -2.72], "Si99": [-0.68, 2.76, -0.63], "Si98": [1.77, -1.09], "O208": [0.95, 2.77], "O157": [1.03, 0.18, 2.82], "O177": [-1.62, -0.23, 2.75], "O203": [3.04, 1.38, 0.2], "Si138": [-2.31, -1.46, 1.99], "H106": [0.77, -3.27, -0.71], "Si124": [-0.42, 0.53, 3.48], "Si102": [-3.41, -1.76], "O166": [-0.67, 2.14, 3.32], "Ge91": [-1.88, -2.69], "O190": [4.04, 0.25], "Si123": [4.25, 0.54, 0.84], "Si81": [-0.6, 1.29, -4.16], "Si89": [-2.95, -2.76], "Ge82": [1.92, -1.62, -3.97], "Si100": [1.62, -4.29, -1.4], "Ge95": [3.54, 2.85, -2.58], "Si104": [-3.6, -3.97, -1.32], "Ge86": [-3.41, -1.6, -4.16], "Si92": [0.31, 5.12, -2.64], "Si83": [-0.67, -4.23, -4.07], "Ge84": [1.96, 4.06, -4.01]}}, "change of HSE06's formation energy in a cell of twice the area, eV": 0.06, "higher_forms_without_the_electronic_search": {"HSE06": [{"eV_higher": 1.37, "net_spin_moment_mu_B": 1, "new_bonds_angstrom": {"Si90–O107": 1.74, "Si97–O209": 1.65, "Si99–O209": 1.65}, "broken_bonds_angstrom": {"Si92–Si99": 3.63, "Si97–O107": 3.02}}, {"eV_higher": 1.46, "net_spin_moment_mu_B": 1, "new_bonds_angstrom": {"Si97–O209": 1.83}, "broken_bonds_angstrom": {"Si92–Si99": 3.74}}], "r²SCAN": [{"eV_higher": 1.37, "net_spin_moment_mu_B": 1, "new_bonds_angstrom": {"Si90–O107": 1.75, "Si97–O209": 1.66, "Si99–O209": 1.65}, "broken_bonds_angstrom": {"Si92–Si99": 3.64, "Si97–O107": 3.01}}, {"eV_higher": 1.43, "net_spin_moment_mu_B": 1, "new_bonds_angstrom": {"Si97–O209": 1.84}, "broken_bonds_angstrom": {"Si92–Si99": 3.75}}]}}, {"charge": "−2", "in_HSE06": {"net_spin_moment_mu_B": 0, "atoms": [{"atom": "O209", "bonds_angstrom": {"Si99": 1.654, "Si97": 1.655}, "bond_angles_degrees": [120.8]}, {"atom": "Si89", "bonds_angstrom": {"Si83": 2.321, "Si104": 2.339, "Ge86": 2.375}, "bond_angles_degrees": [96.0, 101.0, 108.2], "iao_charge": -0.34, "iao_charge_in_the_clean_stack": 0.49}, {"atom": "O107", "bonds_angstrom": {"Si97": 1.622, "Si90": 1.634}, "bond_angles_degrees": [143.2], "iao_charge": -0.9}, {"atom": "Si90", "bonds_angstrom": {"O107": 1.634, "O108": 1.641, "Si81": 2.361, "Ge82": 2.377}, "bond_angles_degrees": [91.1, 98.5, 108.2, 109.6, 112.6, 133.5], "iao_charge": 1.03, "iao_charge_in_the_clean_stack": 0.49}, {"atom": "Si98", "bonds_angstrom": {"O108": 1.608, "O203": 1.617, "O208": 1.622, "Ge95": 2.291}, "bond_angles_degrees": [103.2, 107.6, 108.3, 109.7, 113.9, 114.0], "iao_charge": 1.47, "iao_charge_in_the_clean_stack": 1.08}, {"atom": "Si92", "bonds_angstrom": {"Si100": 2.331, "Si83": 2.331, "Ge84": 2.39}, "bond_angles_degrees": [99.1, 100.9, 106.7], "iao_charge": -0.24, "iao_charge_in_the_clean_stack": -0.09}, {"atom": "Si99", "bonds_angstrom": {"O190": 1.623, "O208": 1.627, "O209": 1.654, "Ge91": 2.396}, "bond_angles_degrees": [104.4, 104.4, 109.3, 109.4, 113.0, 115.7], "iao_charge": 1.46, "iao_charge_in_the_clean_stack": 1.11}, {"atom": "Si97", "bonds_angstrom": {"O107": 1.622, "O197": 1.625, "O209": 1.655, "Si102": 2.286}, "bond_angles_degrees": [98.1, 104.9, 106.2, 113.2, 116.7, 117.2], "iao_charge": 1.43, "iao_charge_in_the_clean_stack": 1.45}], "new_bonds_angstrom": {"Si90–O107": 1.63, "Si97–O209": 1.65, "Si99–O209": 1.65}, "broken_bonds_angstrom": {"Si89–O107": 3.02, "Si90–Si98": 3.03, "Si92–Si99": 3.28, "Si97–O108": 3.84}, "largest_move_of_a_host_atom_angstrom": {"within 5 Å": 2.17, "beyond": 0.48}, "included_correction_for_periodic_images_eV": 0.11, "near_atoms_angstrom": {"O107": [-0.36, -0.43, -1.31], "Si97": [-1.68, 0.09, -0.53], "O209": [1.47, 0.25], "O197": [-2.1, -1.11, 0.49], "Si90": [0.52, -0.22, -2.67], "O108": [1.84, 0.48, -2.0], "O208": [0.9, 2.65, -0.69], "Si99": [-0.72, 2.79, -0.61], "O157": [1.03, 0.2, 2.81], "Si98": [2.2, 1.81, -1.17], "O177": [-1.64, -0.22, 2.84], "O203": [3.02, 1.35, 0.15], "Si138": [-2.32, -1.42, 2.04], "H106": [0.79, -3.27, -0.7], "Si124": [-0.41, 0.54, 3.51], "Si102": [-3.36, 0.98, -1.79], "O166": [-0.67, 2.15, 3.37], "Si89": [-1.87, -2.69, -2.63], "Ge91": [-1.88, -2.7], "O190": [-1.1, 4.14, 0.21], "Si81": [-0.63, 1.22, -4.14], "Si123": [4.26, 0.56, 0.79], "Ge82": [1.89, -1.67, -3.97], "Si100": [1.62, -4.29, -1.42], "Ge95": [3.59, 2.96, -2.58], "Si104": [-3.49, -3.87, -1.42], "Ge86": [-3.39, -1.67, -4.14], "Si92": [0.29, 5.15, -2.67], "Si83": [-0.78, -4.18, -4.03], "Ge84": [1.94, 4.07, -4.02]}}, "change of HSE06's formation energy in a cell of twice the area, eV": -0.08, "higher_forms_without_the_electronic_search": {"HSE06": [{"eV_higher": 0.9, "net_spin_moment_mu_B": 0, "new_bonds_angstrom": {"Si90–O107": 1.74, "Si97–O209": 1.65, "Si99–O209": 1.66}, "broken_bonds_angstrom": {"Si92–Si99": 3.31, "Si97–O107": 3.0}}, {"eV_higher": 0.97, "net_spin_moment_mu_B": 0, "new_bonds_angstrom": {"Si97–O209": 1.83}, "broken_bonds_angstrom": {"Si92–Si99": 3.46}}], "r²SCAN": [{"eV_higher": 0.92, "net_spin_moment_mu_B": 0, "new_bonds_angstrom": {"Si90–O107": 1.74, "Si97–O209": 1.66, "Si99–O209": 1.66}, "broken_bonds_angstrom": {"Si92–Si99": 3.34, "Si97–O107": 2.99}}, {"eV_higher": 0.97, "net_spin_moment_mu_B": 0, "new_bonds_angstrom": {"Si97–O209": 1.83, "Si99–O209": 1.62}, "broken_bonds_angstrom": {"Si92–Si99": 3.49}}, {"eV_higher": 1.16, "net_spin_moment_mu_B": 0, "new_bonds_angstrom": {"Si99–O209": 1.64, "Si102–O209": 1.76}, "broken_bonds_angstrom": {"Si92–Si99": 3.0, "Si94–Si102": 2.68}}]}}], "to_add_to_HSE06's_formation_energies_eV": {"with O from amorphous SiO₂ that is in equilibrium with the element Si": 4.29}, "charges_tried_and_not_held": {"HSE06": {"+1": "a hole lay in the stack's own filled states, wholly or in part"}, "r²SCAN": {"+1": "a hole lay in the stack's own filled states, wholly or in part"}}, "agreement_of_the_functionals": {"formation_energies_of_one_sign": "3 of 3"}, "run_times": ["r²SCAN relaxation in our DFT code, 14 runs (208 to 209 atoms): 57 to 765 s each on 16 vCPUs (AMD EPYC, AMD EPYC 9755, Intel Xeon, Intel Xeon 6975P-C, Intel Xeon Platinum 8488C).", "search of the defect's forms with the learned potential PET-MAD, 2 runs (209 atoms): 546 to 712 s each on 16 vCPUs (AMD EPYC).", "r²SCAN single point with a search for lower states in our DFT code, 4 runs (208 to 209 atoms): 113 to 219 s each on 16 vCPUs (AMD EPYC, AMD EPYC 9755).", "r²SCAN rough single points on the proposed forms in our DFT code, 4 runs (209 atoms): 91 to 214 s each on 16 vCPUs (AMD EPYC 9755, Intel Xeon, Intel Xeon 6975P-C).", "relaxations with a learned potential, and not DFT, 10 runs (209 atoms): 3 to 12 s each on one shared H100.", "r²SCAN relaxation in our DFT code, 10 runs (208 to 209 atoms): 12 to 26 s each on one H100.", "r²SCAN single point with a search for lower states in our DFT code, 4 runs (209 atoms): 13 to 20 s each on one H100.", "HSE06 relaxation in our DFT code (208 atoms): 292 s on 16 vCPUs (AMD EPYC).", "HSE06 single point with a search for lower states in our DFT code (208 atoms): 31 s on one H200.", "HSE06 relaxation in our DFT code, 13 runs (209 to 417 atoms): 15 to 72 s each on one H100.", "HSE06 single point with a search for lower states in our DFT code, 7 runs (209 atoms): 34 to 39 s each on one H100.", "HISS single point with a search for lower states in our DFT code, 4 runs (208 to 209 atoms): 47 to 66 s each on one H100.", "TASK single point with a search for lower states in our DFT code, 3 runs (209 atoms): 13 to 16 s each on one H100.", "TASK single point with a search for lower states in our DFT code (208 atoms): 99 s on 16 vCPUs (AMD EPYC).", "HSE06 relaxation in our DFT code (416 atoms): 37 s on one H200."]}